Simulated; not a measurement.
{"material": "amorphous B₀.₇Sc₀.₃O₁.₅ on AlGaAs₂", "family": "amorphous insulators on silicon, germanium and other cubic channels", "design": {"channel": "AlGaAs2", "host": "B", "guest": "Sc", "share": 0.3, "nitrogen": 0}, "what": "one periodic stack of amorphous B₀.₇Sc₀.₃O₁.₅ and AlGaAs₂(001), with two interfaces", "formula": "Al24Ga24Sc18As40B42O102", "method": "A stack is periodic, with two abrupt interfaces on AlGaAs₂(001), and has no native oxide, interlayer, hydrogen or fixed charge. Both of the channel's faces end in Al and Ga. The insulator has just enough extra anions to take the electrons of the faces' cut bonds. The channel is an unstrained, ordered cell of eight atoms, and not a random alloy. The insulator was melted and quenched between the faces by the learned potential PET-MAD, with every mass set to 25 u, under restraints that keep the channel whole, its back bonds free of anions, the anions apart and the film unpolarised. Then r²SCAN relaxed it for up to about eight steps at one k-point, with the channel's inner planes held, and lined up the two sides by the potentials at their atoms. The insulator's edges are medians over 6 cells of the glass alone, which PET-MAD quenched and r²SCAN relaxed. They are from PBE0 with 1/ε∞ of exact exchange, in one snapshot of PET-MAD's zero-point and 300 K vibrations. The channel's edges are HSE06's at r²SCAN's lattice, with the valence edge raised as spin–orbit coupling raises r²SCAN's. The code is our DFT code, but for the channel's lattice and spin–orbit shift and the glass's ε∞, which are VASP's.", "check_against_measurements": {"summary": "This method failed its check, against internal photoemission from one group on 12 channels and photoemission from seven groups on silicon. Between channels, a change in the insulator's conduction edge over the channel's valence edge was 0.68 eV off (root mean square), where 0.5 was allowed and predicting no change gives 0.70. A change of insulator was 0.69 eV off for electrons, against 0.64, and 0.87 for holes, against 0.92. Without silica, both were about twice as far off as predicting no change. Against internal photoemission, the conduction edges of insulators other than silica lay 0.5 eV too low on silicon, on average, and 0.5 eV too high on germanium. Barriers for holes were 0.7 eV too high on average, and Al₂O₃'s and HfO₂'s on silicon 0.9 to 2.3 eV too high. Nine of the alloy channels weren't compared, SiGe among them. The channel's gap, which the barrier for electrons subtracts, is unchecked, as are the density, the permittivity and the bonds.", "properties": {}}, "caveats": ["The potential feels no long-range field, and it sets where the ions near the interface end up, and so the interface's dipole. Melting eight pairs again in r²SCAN moved their mean barriers by up to 0.7 eV, and the standard errors leave that out.", "A stack has a gap if r²SCAN gives it over 0.3 eV at its one k-point. The others are averaged in, and the mean is unsound if they are the majority.", "By our own rule, a cell is partly crystallised if its cations' strongest Bragg peak is over half a perfect crystal's. Glassy ones have 0.15 to 0.4 of it, and some lie between.", "The hybrid's gaps of these glasses can miss those of real films by about 2 eV either way. Silica's is 9.9 eV against a measured 8.9 (Afanas'ev and Stesmans, 2000)."], "this_stack": {"electron_barrier_ev": 1.963, "hole_barrier_ev": 4.538, "r2scan_gap_at_one_k_point_ev": 2.111}, "mean_of_all_stacks": {"electron_barrier_ev": 2.104, "hole_barrier_ev": 4.394, "percent_with_a_gap": 100.0}, "partly_crystallised": false, "strongest_bragg_peak_of_the_cations": 0.124, "mean_atom_of_the_channel_faces": {"bonds_to_insulator_anions": 2.0, "bonds_to_insulator_cations": 0.188, "bonds_along_the_face": 0.0, "share_with_under_four_bonds": 0.125}, "largest_force_left_ev_angstrom": 0.138, "quench_ps": 13.8, "structure_from_learned_potential": {"lattice_angstrom": [[11.347, 0.0, 0.0], [0.0, 11.347, 0.0], [0.0, 0.0, 33.036]], "sites_fractional": [["Al", 0.9983, 0.9907, 0.432], ["Ga", 0.224, 0.2035, 0.4272], ["Al", 0.9904, 0.507, 0.435], ["Ga", 0.2845, 0.7784, 0.4132], ["Al", 0.4748, 0.9805, 0.4354], ["Ga", 0.7461, 0.2093, 0.4217], ["Al", 0.5611, 0.4892, 0.4471], ["Ga", 0.7703, 0.7773, 0.4227], ["As", 0.1179, 0.3707, 0.393], ["As", 0.3821, 0.1214, 0.3867], ["As", 0.1171, 0.8668, 0.3832], ["As", 0.3913, 0.6061, 0.3926], ["As", 0.6275, 0.3688, 0.3885], ["As", 0.8857, 0.11, 0.3814], ["As", 0.6112, 0.8737, 0.3871], ["As", 0.8771, 0.6239, 0.386], ["Al", 0.0005, 0.2512, 0.3441], ["Ga", 0.249, 0.9992, 0.344], ["Al", 0.9974, 0.7441, 0.3414], ["Ga", 0.2497, 0.4978, 0.3478], ["Al", 0.4994, 0.2513, 0.3441], ["Ga", 0.7441, 0.9952, 0.3435], ["Al", 0.4964, 0.7415, 0.3445], ["Ga", 0.748, 0.4968, 0.3444], ["As", 0.1246, 0.125, 0.3005], ["As", 0.3754, 0.375, 0.3005], ["As", 0.1246, 0.625, 0.3005], ["As", 0.3754, 0.875, 0.3005], ["As", 0.6246, 0.125, 0.3005], ["As", 0.8754, 0.375, 0.3005], ["As", 0.6246, 0.625, 0.3005], ["As", 0.8754, 0.875, 0.3005], ["Al", 0.0, 0.0, 0.2576], ["Ga", 0.25, 0.25, 0.2576], ["Al", 0.0, 0.5, 0.2576], ["Ga", 0.25, 0.75, 0.2576], ["Al", 0.5, 0.0, 0.2576], ["Ga", 0.75, 0.25, 0.2576], ["Al", 0.5, 0.5, 0.2576], ["Ga", 0.75, 0.75, 0.2576], ["As", 0.1246, 0.375, 0.2147], ["As", 0.3754, 0.125, 0.2147], ["As", 0.1246, 0.875, 0.2147], ["As", 0.3754, 0.625, 0.2147], ["As", 0.6246, 0.375, 0.2147], ["As", 0.8754, 0.125, 0.2147], ["As", 0.6246, 0.875, 0.2147], ["As", 0.8754, 0.625, 0.2147], ["Al", 0.0, 0.25, 0.1717], ["Ga", 0.25, 0.0, 0.1717], ["Al", 0.0, 0.75, 0.1717], ["Ga", 0.25, 0.5, 0.1717], ["Al", 0.5, 0.25, 0.1717], ["Ga", 0.75, 0.0, 0.1717], ["Al", 0.5, 0.75, 0.1717], ["Ga", 0.75, 0.5, 0.1717], ["As", 0.1246, 0.125, 0.1288], ["As", 0.3754, 0.375, 0.1288], ["As", 0.1246, 0.625, 0.1288], ["As", 0.3754, 0.875, 0.1288], ["As", 0.6246, 0.125, 0.1288], ["As", 0.8754, 0.375, 0.1288], ["As", 0.6246, 0.625, 0.1288], ["As", 0.8754, 0.875, 0.1288], ["Al", 0.9998, 0.0, 0.0852], ["Ga", 0.2524, 0.2471, 0.0843], ["Al", 0.0113, 0.4917, 0.0845], ["Ga", 0.2559, 0.743, 0.0846], ["Al", 0.5005, 0.9997, 0.086], ["Ga", 0.755, 0.2506, 0.0848], ["Al", 0.5064, 0.4954, 0.0865], ["Ga", 0.7557, 0.7491, 0.0867], ["As", 0.1405, 0.3719, 0.0368], ["As", 0.3869, 0.1293, 0.0412], ["As", 0.1185, 0.8627, 0.0437], ["As", 0.397, 0.6273, 0.0416], ["As", 0.6161, 0.3609, 0.0442], ["As", 0.8943, 0.1369, 0.0406], ["As", 0.6316, 0.8772, 0.0443], ["As", 0.8858, 0.6237, 0.0459], ["Al", 0.0142, 0.2568, 0.9864], ["Ga", 0.2466, 0.9985, 0.0104], ["Al", 0.0147, 0.7254, 0.9958], ["Ga", 0.3171, 0.4643, 0.001], ["Al", 0.4984, 0.2371, 0.982], ["Ga", 0.7404, 0.0281, 0.0067], ["Al", 0.545, 0.7343, 0.9976], ["Ga", 0.7335, 0.5098, 0.0134], ["O", 0.9568, 0.761, 0.7046], ["O", 0.5085, 0.87, 0.8879], ["Sc", 0.5791, 0.9572, 0.5488], ["B", 0.8471, 0.7508, 0.7763], ["B", 0.2275, 0.7353, 0.5431], ["Sc", 0.4423, 0.4905, 0.918], ["O", 0.9604, 0.8318, 0.6347], ["O", 0.1618, 0.1277, 0.6803], ["O", 0.729, 0.0113, 0.5072], ["O", 0.5237, 0.5214, 0.7548], ["B", 0.5912, 0.3587, 0.5002], ["B", 0.3178, 0.6787, 0.7602], ["O", 0.489, 0.4032, 0.4853], ["B", 0.671, 0.672, 0.4898], ["O", 0.5349, 0.9808, 0.4866], ["O", 0.4414, 0.9337, 0.7249], ["Sc", 0.3097, 0.6711, 0.8554], ["O", 0.0385, 0.9706, 0.71], ["O", 0.9726, 0.4975, 0.7727], ["Sc", 0.9977, 0.5123, 0.8747], ["B", 0.943, 0.8422, 0.5967], ["O", 0.6101, 0.2692, 0.5264], ["O", 0.4663, 0.8951, 0.6563], ["B", 0.1939, 0.1102, 0.9402], ["B", 0.6897, 0.153, 0.7824], ["B", 0.475, 0.2447, 0.69], ["O", 0.128, 0.6379, 0.9791], ["O", 0.6883, 0.4159, 0.4822], ["B", 0.0723, 0.435, 0.7904], ["O", 0.5201, 0.9355, 0.8208], ["O", 0.3041, 0.5834, 0.7345], ["O", 0.4753, 0.3135, 0.5784], ["B", 0.0479, 0.7513, 0.8704], ["O", 0.8698, 0.8987, 0.4387], ["B", 0.6789, 0.7775, 0.6781], ["O", 0.3994, 0.6583, 0.7911], ["B", 0.1558, 0.5552, 0.9505], ["O", 0.221, 0.0029, 0.9573], ["O", 0.7787, 0.8367, 0.7644], ["O", 0.5362, 0.5493, 0.8273], ["O", 0.7875, 0.9838, 0.8449], ["O", 0.5162, 0.3736, 0.8676], ["O", 0.9533, 0.7646, 0.7978], ["B", 0.3688, 0.3413, 0.5635], ["B", 0.847, 0.4058, 0.9375], ["O", 0.6066, 0.6307, 0.4583], ["O", 0.1357, 0.6734, 0.8637], ["O", 0.7904, 0.0792, 0.7784], ["O", 0.286, 0.0066, 0.6118], ["Sc", 0.1325, 0.8093, 0.7118], ["B", 0.8819, 0.5542, 0.7939], ["B", 0.1537, 0.5501, 0.4933], ["O", 0.2921, 0.2395, 0.737], ["O", 0.2811, 0.0537, 0.5394], ["O", 0.6682, 0.1531, 0.9063], ["Sc", 0.6313, 0.0294, 0.8668], ["B", 0.3304, 0.999, 0.5741], ["O", 0.4145, 0.9135, 0.5674], ["O", 0.6433, 0.6245, 0.981], ["B", 0.6899, 0.7011, 0.5626], ["O", 0.0759, 0.503, 0.9267], ["O", 0.4949, 0.8102, 0.9563], ["O", 0.4976, 0.3429, 0.7072], ["O", 0.2204, 0.6117, 0.5252], ["O", 0.2404, 0.8548, 0.6711], ["O", 0.6601, 0.6866, 0.6516], ["B", 0.8376, 0.0129, 0.8105], ["Sc", 0.2033, 0.9714, 0.485], ["O", 0.3536, 0.5022, 0.8629], ["B", 0.2503, 0.492, 0.5369], ["O", 0.8877, 0.4629, 0.4701], ["O", 0.6147, 0.5365, 0.9133], ["O", 0.7858, 0.8349, 0.6774], ["O", 0.5974, 0.8115, 0.7052], ["Sc", 0.3183, 0.0192, 0.6808], ["O", 0.6558, 0.2192, 0.7513], ["O", 0.8593, 0.5543, 0.8332], ["Sc", 0.9406, 0.5755, 0.712], ["O", 0.346, 0.8427, 0.8395], ["O", 0.8648, 0.6489, 0.6529], ["B", 0.4566, 0.88, 0.8497], ["B", 0.8925, 0.7693, 0.6676], ["O", 0.1297, 0.0761, 0.4354], ["B", 0.0653, 0.0819, 0.6983], ["O", 0.147, 0.3908, 0.7622], ["B", 0.6974, 0.5871, 0.9402], ["O", 0.7565, 0.6348, 0.5905], ["O", 0.0247, 0.9595, 0.4864], ["O", 0.7483, 0.0114, 0.9517], ["O", 0.9506, 0.9725, 0.7988], ["B", 0.2155, 0.547, 0.7064], ["O", 0.445, 0.1512, 0.673], ["O", 0.6689, 0.8167, 0.5675], ["O", 0.4068, 0.3799, 0.8054], ["O", 0.6311, 0.151, 0.819], ["O", 0.8264, 0.6319, 0.766], ["Sc", 0.3614, 0.4046, 0.7472], ["O", 0.8198, 0.2734, 0.6786], ["O", 0.9051, 0.3273, 0.9604], ["B", 0.5478, 0.2283, 0.5596], ["Sc", 0.1317, 0.303, 0.7078], ["O", 0.6422, 0.1666, 0.9797], ["O", 0.0925, 0.5918, 0.4635], ["O", 0.0436, 0.8618, 0.8525], ["O", 0.652, 0.6391, 0.5291], ["Sc", 0.8665, 0.8962, 0.5007], ["O", 0.6401, 0.1002, 0.4447], ["O", 0.1838, 0.4374, 0.507], ["O", 0.2414, 0.4387, 0.6918], ["B", 0.6865, 0.1131, 0.9436], ["O", 0.5567, 0.117, 0.5714], ["B", 0.8772, 0.7229, 0.9255], ["O", 0.2469, 0.7301, 0.5827], ["Sc", 0.337, 0.8323, 0.6199], ["O", 0.2805, 0.1627, 0.4817], ["B", 0.6441, 0.0369, 0.4792], ["O", 0.9295, 0.8548, 0.5597], ["O", 0.3749, 0.1223, 0.7909], ["O", 0.7693, 0.6738, 0.9207], ["O", 0.9532, 0.7067, 0.8917], ["O", 0.8245, 0.263, 0.4668], ["O", 0.9197, 0.7748, 0.959], ["O", 0.2569, 0.1421, 0.9061], ["O", 0.2114, 0.8194, 0.5164], ["O", 0.4407, 0.383, 0.9722], ["O", 0.2573, 0.7797, 0.7587], ["O", 0.985, 0.407, 0.6891], ["B", 0.2891, 0.1667, 0.522], ["Sc", 0.3738, 0.9359, 0.7813], ["B", 0.4471, 0.4476, 0.8407], ["B", 0.7589, 0.6519, 0.6307], ["O", 0.0819, 0.4331, 0.8303], ["B", 0.8066, 0.3774, 0.474], ["O", 0.7774, 0.4885, 0.9583], ["O", 0.1221, 0.6183, 0.7019], ["O", 0.2958, 0.2611, 0.5465], ["B", 0.3032, 0.1364, 0.758], ["B", 0.9828, 0.8684, 0.8174], ["O", 0.8088, 0.0679, 0.6893], ["Sc", 0.7006, 0.4642, 0.8559], ["B", 0.4698, 0.788, 0.9176], ["Sc", 0.8598, 0.9499, 0.7283], ["O", 0.444, 0.1128, 0.8745], ["O", 0.8478, 0.4178, 0.8962], ["Sc", 0.6605, 0.3941, 0.7473], ["O", 0.4311, 0.1544, 0.9448], ["O", 0.3414, 0.8993, 0.446], ["O", 0.9827, 0.1737, 0.7081], ["Sc", 0.4738, 0.2239, 0.8307], ["O", 0.7948, 0.4592, 0.7087], ["O", 0.2744, 0.5193, 0.9493], ["O", 0.7586, 0.7522, 0.4808], ["O", 0.713, 0.4024, 0.8017], ["B", 0.3789, 0.1354, 0.9091], ["B", 0.8674, 0.3774, 0.6911], ["O", 0.3259, 0.4573, 0.5649], ["B", 0.503, 0.8797, 0.6951], ["O", 0.4099, 0.6897, 0.905], ["B", 0.8655, 0.1685, 0.6912], ["B", 0.4967, 0.5764, 0.7893], ["O", 0.254, 0.0328, 0.7446], ["O", 0.1107, 0.1801, 0.9572]]}, "structure_after_r2scan": {"lattice_angstrom": [[11.347, 0.0, 0.0], [0.0, 11.347, 0.0], [0.0, 0.0, 33.036]], "sites_fractional": [["Al", 0.994, 1.0, 0.4312], ["Ga", 0.223, 0.2124, 0.425], ["Al", 0.0053, 0.5202, 0.4334], ["Ga", 0.2754, 0.7834, 0.4152], ["Al", 0.4654, 0.983, 0.435], ["Ga", 0.7502, 0.2268, 0.4227], ["Al", 0.5373, 0.5116, 0.4395], ["Ga", 0.7691, 0.7784, 0.4229], ["As", 0.1188, 0.3757, 0.3913], ["As", 0.381, 0.1255, 0.3864], ["As", 0.1148, 0.8729, 0.3831], ["As", 0.3843, 0.6139, 0.3921], ["As", 0.6267, 0.3769, 0.3887], ["As", 0.8808, 0.1177, 0.3817], ["As", 0.6107, 0.8786, 0.3885], ["As", 0.8759, 0.6261, 0.3865], ["Al", 0.0006, 0.2523, 0.3436], ["Ga", 0.2501, 0.0013, 0.3436], ["Al", 0.9971, 0.7451, 0.3416], ["Ga", 0.2486, 0.4971, 0.3462], ["Al", 0.5027, 0.2538, 0.3441], ["Ga", 0.7445, 0.9974, 0.3437], ["Al", 0.4997, 0.746, 0.3446], ["Ga", 0.7494, 0.4982, 0.344], ["As", 0.1246, 0.125, 0.3005], ["As", 0.3754, 0.375, 0.3005], ["As", 0.1246, 0.625, 0.3005], ["As", 0.3754, 0.875, 0.3005], ["As", 0.6246, 0.125, 0.3005], ["As", 0.8754, 0.375, 0.3005], ["As", 0.6246, 0.625, 0.3005], ["As", 0.8754, 0.875, 0.3005], ["Al", 0.0, 0.0, 0.2576], ["Ga", 0.25, 0.25, 0.2576], ["Al", 0.0, 0.5, 0.2576], ["Ga", 0.25, 0.75, 0.2576], ["Al", 0.5, 0.0, 0.2576], ["Ga", 0.75, 0.25, 0.2576], ["Al", 0.5, 0.5, 0.2576], ["Ga", 0.75, 0.75, 0.2576], ["As", 0.1246, 0.375, 0.2147], ["As", 0.3754, 0.125, 0.2147], ["As", 0.1246, 0.875, 0.2147], ["As", 0.3754, 0.625, 0.2147], ["As", 0.6246, 0.375, 0.2147], ["As", 0.8754, 0.125, 0.2147], ["As", 0.6246, 0.875, 0.2147], ["As", 0.8754, 0.625, 0.2147], ["Al", 0.0, 0.25, 0.1717], ["Ga", 0.25, 0.0, 0.1717], ["Al", 0.0, 0.75, 0.1717], ["Ga", 0.25, 0.5, 0.1717], ["Al", 0.5, 0.25, 0.1717], ["Ga", 0.75, 0.0, 0.1717], ["Al", 0.5, 0.75, 0.1717], ["Ga", 0.75, 0.5, 0.1717], ["As", 0.1246, 0.125, 0.1288], ["As", 0.3754, 0.375, 0.1288], ["As", 0.1246, 0.625, 0.1288], ["As", 0.3754, 0.875, 0.1288], ["As", 0.6246, 0.125, 0.1288], ["As", 0.8754, 0.375, 0.1288], ["As", 0.6246, 0.625, 0.1288], ["As", 0.8754, 0.875, 0.1288], ["Al", 0.9963, 0.0031, 0.085], ["Ga", 0.2472, 0.2506, 0.0847], ["Al", 0.0063, 0.4957, 0.0846], ["Ga", 0.2505, 0.7469, 0.0851], ["Al", 0.4971, 0.0025, 0.0859], ["Ga", 0.7489, 0.2536, 0.0853], ["Al", 0.4995, 0.5012, 0.0863], ["Ga", 0.7509, 0.7532, 0.0869], ["As", 0.1292, 0.3731, 0.0368], ["As", 0.3805, 0.1328, 0.0415], ["As", 0.1117, 0.8636, 0.0432], ["As", 0.3854, 0.6306, 0.0406], ["As", 0.6067, 0.3632, 0.0443], ["As", 0.8837, 0.1384, 0.0402], ["As", 0.6255, 0.8795, 0.0432], ["As", 0.8774, 0.6261, 0.0455], ["Al", 0.9942, 0.2606, 0.9879], ["Ga", 0.2397, 0.0014, 0.0111], ["Al", 0.0002, 0.7316, 0.9958], ["Ga", 0.2987, 0.4695, 0.0006], ["Al", 0.4875, 0.2462, 0.9841], ["Ga", 0.7304, 0.0312, 0.0053], ["Al", 0.5304, 0.7399, 0.9975], ["Ga", 0.7214, 0.5144, 0.0146], ["O", 0.908, 0.7724, 0.7057], ["O", 0.4817, 0.8811, 0.8872], ["Sc", 0.5622, 0.9755, 0.5478], ["B", 0.7937, 0.7494, 0.7766], ["B", 0.2227, 0.7539, 0.5405], ["Sc", 0.4184, 0.4972, 0.9187], ["O", 0.9087, 0.842, 0.636], ["O", 0.1196, 0.1352, 0.6812], ["O", 0.7205, 0.0138, 0.5075], ["O", 0.4811, 0.5342, 0.7531], ["B", 0.622, 0.3825, 0.4982], ["B", 0.2762, 0.6895, 0.7613], ["O", 0.5175, 0.4195, 0.4821], ["B", 0.6609, 0.6817, 0.4886], ["O", 0.5266, 0.9995, 0.4853], ["O", 0.4056, 0.9502, 0.7262], ["Sc", 0.2804, 0.6825, 0.8575], ["O", 0.9962, 0.9782, 0.7102], ["O", 0.9116, 0.4915, 0.7723], ["Sc", 0.9604, 0.5298, 0.8733], ["B", 0.9056, 0.8465, 0.5974], ["O", 0.6311, 0.2849, 0.5229], ["O", 0.4278, 0.9123, 0.6578], ["B", 0.1759, 0.1184, 0.9424], ["B", 0.6494, 0.1709, 0.7846], ["B", 0.4292, 0.2594, 0.688], ["O", 0.11, 0.6431, 0.977], ["O", 0.724, 0.4411, 0.4878], ["B", 0.0168, 0.4438, 0.7889], ["O", 0.4843, 0.9548, 0.8206], ["O", 0.2551, 0.5903, 0.738], ["O", 0.4944, 0.3401, 0.5725], ["B", 0.016, 0.7674, 0.8674], ["O", 0.8722, 0.8986, 0.4383], ["B", 0.628, 0.7736, 0.6788], ["O", 0.3615, 0.6698, 0.7913], ["B", 0.1344, 0.5608, 0.9482], ["O", 0.2059, 0.0106, 0.9584], ["O", 0.7271, 0.8389, 0.7647], ["O", 0.5046, 0.5577, 0.8249], ["O", 0.7497, 0.9944, 0.8438], ["O", 0.4894, 0.3847, 0.8658], ["O", 0.9017, 0.7662, 0.7972], ["B", 0.3895, 0.3673, 0.5567], ["B", 0.8262, 0.4087, 0.9379], ["O", 0.6033, 0.6411, 0.4553], ["O", 0.1062, 0.6929, 0.8601], ["O", 0.7443, 0.093, 0.778], ["O", 0.2498, 0.0231, 0.6122], ["Sc", 0.09, 0.8183, 0.7103], ["B", 0.8004, 0.531, 0.7943], ["B", 0.1856, 0.5763, 0.4831], ["O", 0.2507, 0.2504, 0.7375], ["O", 0.2578, 0.0849, 0.5417], ["O", 0.6497, 0.1705, 0.9069], ["Sc", 0.6007, 0.0458, 0.8699], ["B", 0.3035, 0.025, 0.5755], ["O", 0.3925, 0.9451, 0.5695], ["O", 0.6264, 0.6269, 0.9813], ["B", 0.657, 0.7148, 0.5625], ["O", 0.0543, 0.5165, 0.9224], ["O", 0.4847, 0.8165, 0.9553], ["O", 0.4539, 0.3558, 0.7059], ["O", 0.2421, 0.6385, 0.5174], ["O", 0.2005, 0.8663, 0.6704], ["O", 0.6151, 0.6803, 0.6529], ["B", 0.7932, 0.0222, 0.8084], ["Sc", 0.1932, 0.9939, 0.4847], ["O", 0.3267, 0.5135, 0.8631], ["B", 0.2835, 0.5204, 0.5262], ["O", 0.9253, 0.4755, 0.4745], ["O", 0.5961, 0.5419, 0.9132], ["O", 0.7324, 0.8362, 0.6778], ["O", 0.5426, 0.8047, 0.7052], ["Sc", 0.2774, 0.0312, 0.6813], ["O", 0.6115, 0.2429, 0.7551], ["O", 0.8114, 0.5664, 0.8354], ["Sc", 0.891, 0.5825, 0.7154], ["O", 0.3161, 0.8535, 0.8402], ["O", 0.8214, 0.6544, 0.6542], ["B", 0.4263, 0.8945, 0.8496], ["B", 0.8429, 0.7751, 0.6684], ["O", 0.1263, 0.0866, 0.4345], ["B", 0.0227, 0.0897, 0.6991], ["O", 0.0938, 0.3978, 0.7609], ["B", 0.6796, 0.591, 0.9419], ["O", 0.7168, 0.6445, 0.5911], ["O", 0.0148, 0.9809, 0.4866], ["O", 0.7306, 0.0204, 0.9497], ["O", 0.9009, 0.9749, 0.7938], ["B", 0.1676, 0.5563, 0.709], ["O", 0.3984, 0.1674, 0.6705], ["O", 0.6365, 0.8294, 0.5697], ["O", 0.3726, 0.3912, 0.805], ["O", 0.5977, 0.1724, 0.8221], ["O", 0.7696, 0.6337, 0.7654], ["Sc", 0.319, 0.4141, 0.7477], ["O", 0.7752, 0.278, 0.6796], ["O", 0.8884, 0.3325, 0.9599], ["B", 0.5631, 0.2493, 0.5548], ["Sc", 0.0847, 0.3144, 0.7076], ["O", 0.6318, 0.1758, 0.9803], ["O", 0.1154, 0.6157, 0.4553], ["O", 0.0028, 0.8741, 0.8473], ["O", 0.6249, 0.6586, 0.5273], ["Sc", 0.8612, 0.9043, 0.4994], ["O", 0.6478, 0.1162, 0.4457], ["O", 0.2325, 0.4664, 0.4929], ["O", 0.1956, 0.4508, 0.6927], ["B", 0.6718, 0.1253, 0.9437], ["O", 0.5596, 0.138, 0.5676], ["B", 0.8562, 0.7327, 0.9266], ["O", 0.2379, 0.7386, 0.5801], ["Sc", 0.3062, 0.8513, 0.6187], ["O", 0.2776, 0.176, 0.4806], ["B", 0.6411, 0.0497, 0.4788], ["O", 0.9081, 0.8549, 0.56], ["O", 0.332, 0.1345, 0.7922], ["O", 0.7509, 0.6778, 0.9219], ["O", 0.9263, 0.724, 0.8909], ["O", 0.8449, 0.286, 0.4624], ["O", 0.9018, 0.7823, 0.9598], ["O", 0.2406, 0.1569, 0.9093], ["O", 0.1959, 0.8428, 0.5173], ["O", 0.4251, 0.3902, 0.971], ["O", 0.2201, 0.7921, 0.7577], ["O", 0.9388, 0.416, 0.6885], ["B", 0.2869, 0.1889, 0.5207], ["Sc", 0.3357, 0.9483, 0.7824], ["B", 0.418, 0.4599, 0.84], ["B", 0.7161, 0.6542, 0.6314], ["O", 0.0384, 0.4499, 0.8283], ["B", 0.8337, 0.3979, 0.4757], ["O", 0.758, 0.4918, 0.9587], ["O", 0.0746, 0.6283, 0.7046], ["O", 0.313, 0.2863, 0.542], ["B", 0.2612, 0.1476, 0.7588], ["B", 0.9345, 0.8724, 0.8139], ["O", 0.7661, 0.0722, 0.6913], ["Sc", 0.6739, 0.4752, 0.8605], ["B", 0.4501, 0.7968, 0.9174], ["Sc", 0.8151, 0.9468, 0.7285], ["O", 0.4219, 0.1248, 0.8766], ["O", 0.8201, 0.4206, 0.8962], ["Sc", 0.6177, 0.4128, 0.7435], ["O", 0.419, 0.1598, 0.9473], ["O", 0.3336, 0.9047, 0.4475], ["O", 0.94, 0.1814, 0.708], ["Sc", 0.4342, 0.2337, 0.8313], ["O", 0.7464, 0.4692, 0.7039], ["O", 0.2519, 0.5191, 0.9479], ["O", 0.7554, 0.7555, 0.4814], ["O", 0.7081, 0.4426, 0.7934], ["B", 0.3614, 0.1463, 0.9125], ["B", 0.8222, 0.3851, 0.6892], ["O", 0.3501, 0.4849, 0.5565], ["B", 0.4611, 0.8894, 0.6964], ["O", 0.3878, 0.6992, 0.9054], ["B", 0.8217, 0.1736, 0.6926], ["B", 0.4585, 0.5883, 0.7882], ["O", 0.2142, 0.0432, 0.7454], ["O", 0.0891, 0.1844, 0.9582]]}, "definitions": "The barrier for holes is the channel's valence edge less the insulator's, and that for electrons is the insulator's conduction edge less the channel's. By our own rule, the glass's valence edge passes over one filled level for every 20 anions, which in oxides usually puts it 0.2 to 0.7 eV under the highest, and with nitrogen can put it further. Its conduction edge passes over up to as many empty levels that are spread over fewer than ten atoms.", "run_times": ["r²SCAN and HSE06 on the channel's crystal in our DFT code (8 atoms): 41 s on 16 vCPUs (AMD EPYC).", "melt, quench and vibrations of the glass with PET-MAD, 6 runs (125 atoms): 2,438 to 2,941 s each on 4 vCPUs (AMD EPYC).", "r²SCAN relaxation of the glass in our DFT code, 6 runs (125 atoms): 363 to 1,267 s each on 16 vCPUs (AMD EPYC, Intel Xeon).", "levels of the glass in our DFT code, once with HSE06 and twice with dielectric-dependent PBE0, 6 runs (125 atoms): 294 to 540 s each on 16 vCPUs (AMD EPYC).", "melt and quench of the insulator on the channel with PET-MAD, 10 runs (250 atoms): 692 to 1,489 s each on 16 vCPUs (AMD EPYC, Intel Xeon).", "r²SCAN relaxation of the stack in our DFT code, 10 runs (250 atoms): 233 to 626 s each on 16 vCPUs (AMD EPYC, Intel Xeon)."]}